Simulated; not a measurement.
{"formula": "BaAgInGe2", "space_group": "I-4m2", "property": "orbital make-up of the electronic states", "method": {"name": "r²SCAN, with Löwdin's projections of the states", "program": "our DFT code", "known_error": "In our tests on 61 crystals, our DFT code and VASP agreed within 0.05 eV on a centre and 1 point on a share nine times in ten, but another choice of orbitals often changes a share by 10 to 60% of itself, and typically moves a centre by 0.1 eV, or by 0.3 for an early metal's d and 0.7 for a metal's p."}, "notes": ["Our DFT code projects the states on free atoms' orbitals, made orthogonal by Löwdin's method, and our own script averages over energy, so counts and shares are approximate.", "A shell's centre is the mean energy of the middle 80% of its filled states, over all its element's atoms, and its marks are the means around their 10% and 90% points. Its count includes its share of the bonds, so a formally empty shell has one too.", "Energies are from the Fermi level, and states are counted down to −12 eV, or −17 for Ba 5p, In 5s, In 5p, Ge 4s and Ge 4p. A shell may have gaps between its marks, so its centre is a mean and needn't be a level. Weight in a distant band can pull a mark far out, and the centre too.", "Densities of states are of both spins, and are converged to about 5%, except beside narrow peaks and in dips. Those at the Fermi level are averaged over about 0.1 eV, so beside a steep edge they take in its tail.", "The rest of the states lies in shells that aren't named, such as most elements' outer s, or in no orbital, as between the atoms. Most metals' empty p shells aren't projected on, so their neighbours' counts and shares take in part of that weight.", "The empty d shell of Ba is projected on for the shares, and not for the counts.", "The d shell of Ba is wide enough to take in part of the neighbours' states, so its weight at the Fermi level can be too high.", "These states are calculated without spin–orbit coupling, which would split Ba 5p and In 5p."], "structure": {"cell": {"a": 4.714, "c": 11.072}, "sites": [["Ba", "2a", 0, 0, 0], ["Ag", "2c", 0, 0.5, 0.25], ["In", "2d", 0, 0.5, 0.75], ["Ge", "4e", 0, 0, 0.3858]], "relaxed_in": "r²SCAN", "starting_structure": "a calculated one from the Alexandria database"}, "values": {"filled_shells": {"Ba 5p": {"electrons_per_atom": 6.0, "centre_eV": -14.07, "lower_mark_eV": -14.2, "upper_mark_eV": -13.3}, "Ag 4d": {"electrons_per_atom": 9.8, "centre_eV": -5.09, "lower_mark_eV": -5.6, "upper_mark_eV": -4.1}, "In 5s": {"electrons_per_atom": 1.2, "centre_eV": -6.08, "lower_mark_eV": -10.0, "upper_mark_eV": -1.8}, "In 5p": {"electrons_per_atom": 2.1, "centre_eV": -4.32, "lower_mark_eV": -10.3, "upper_mark_eV": -1.2}, "Ge 4s": {"electrons_per_atom": 1.5, "centre_eV": -8.81, "lower_mark_eV": -10.6, "upper_mark_eV": -3.6}, "Ge 4p": {"electrons_per_atom": 3.3, "centre_eV": -3.03, "lower_mark_eV": -7.1, "upper_mark_eV": -0.8}}, "states_at_the_fermi_level_per_eV_per_atom": 0.2, "mean_states_per_eV_per_atom_in_ranges_from_the_fermi_level": {"−1.5 to 0 eV": 0.33, "−0.3 to 0 eV": 0.26, "0 to 0.3 eV": 0.27, "0 to 1.5 eV": 0.38}, "shares_at_the_fermi_level_percent": {"Ge 4p": 39, "Ba 5d": 19, "In 5p": 10, "In 5s": 9, "Ge 4s": 8, "Ag 4d": 4, "the rest": 11}, "states_at_the_fermi_level_per_eV_per_atom_of_its_element": {"Ba 5d": 0.19, "Ag 4d": 0.039, "In 5s": 0.088, "In 5p": 0.1, "Ge 4s": 0.04, "Ge 4p": 0.2}}, "ground_state": {"method": "r²SCAN", "program": "our DFT code", "energy_above_hull_meV_per_atom": 36, "magnetic_order": "none"}, "notes_on_the_results": {"notes": ["Within 1.5 eV of the Fermi level the density of states, per eV and atom and averaged over about 0.1 eV, is highest (0.54) at +0.35 eV. Within 1.5 eV of the Fermi level it is lowest (0.19) at +0.05 eV."]}, "run_times": {"this_property": ["Our DFT code, r²SCAN single point with density of states, 2 runs (5 atoms, 8×8×8 k-mesh, 15×15×15 k-mesh for the density of states): 62 to 63 s each on 4 vCPUs (AMD EPYC).", "Of these, the runs added for the analysis of the shells (methods run: r²SCAN) used 4.1 vCPU-minutes.", "Of these, the runs added for the analysis of the Fermi level (methods run: r²SCAN) used 4.2 vCPU-minutes.", "A calculation may also rest on runs that weren't added for it."]}}